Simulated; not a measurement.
{"formula": "Rb2VAs2", "space_group": "Ibam", "property": "magnetic ground state among collinear orders", "method": {"name": "r²SCAN+rVV10", "program": "dft", "known_error": "On insulators without a U in our tests, it told rightly whether a magnet has a net moment or is an antiferromagnet in 124 of 135, missed measured ordered moments by 0.4 μB on average, and gave an order to 9 of 22 that really have none. Its competing phases and elements may have used any of our builds. Put on one zero, their energies agreed within 0.13 meV per atom in nine of ten, but about one magnetic run in fifty ended in another state."}, "notes": ["The moments are spins alone, and a site's is that within a sphere whose radius is about 0.4 of its atom's shortest bond."], "caution": "Some of these results are doubtful; see the notes after them.", "structure": {"cell": {"a": 7.415, "b": 13.797, "c": 6.254}, "sites": [["Rb", "8j", 0.1514, 0.3478, 0], ["V", "4a", 0, 0, 0.25], ["As", "8j", 0.1747, 0.0947, 0]], "relaxed_in": "r²SCAN+rVV10", "starting_structure": "a calculated one from the Open Quantum Materials Database"}, "values": {"magnetic_order": "antiferromagnetic", "kind_of_order_is_decided_in_this_method": true, "net_moment_μB_per_formula_unit": 0.0, "site_moments_μB": {"V": [1.34, -1.34], "As": [0.15, -0.15]}, "list_of_orders": [{"order": "the ground state's order (spins opposed in none of the V–V pairs at 3.13 Å, all at 7.42 Å and half at 7.83 Å)", "energy_meV_per_magnetic_atom": -1.0}, {"order": "spins opposed in none of the V–V pairs at 3.13 Å, none at 7.42 Å and all at 7.83 Å", "energy_meV_per_magnetic_atom": -0.8}, {"order": "parallel spins", "energy_meV_per_magnetic_atom": 0}, {"order": "spins opposed in half of the V–V pairs at 3.13 Å, none at 7.42 Å and half at 7.83 Å (0.9 μB on V)", "energy_meV_per_magnetic_atom": 265}]}, "ground_state": {"method": "r²SCAN+rVV10", "program": "dft", "energy_above_hull_meV_per_atom": 0}, "notes_on_the_results": {"notes": ["By their coarse meshes of k-points, the list's energies can be several meV off.", "Spins are parallel out to 6.25 Å, and opposed in all of the V–V pairs at 7.42 Å and in half at 7.83 Å. The spins form alternating (110) layers, 6.5 Å apart.", "This is the lowest state found from nine collinear starts. The list's distances and energies, per V, are from rougher runs with fewer k-points, on the structure relaxed from parallel spins. With the full k-points, and relaxed only where that promised a gain, this state lies 1.0 meV per V below parallel spins. Relaxing this order promised next to no gain, so its structure is the one to which the parallel start relaxed. The list leaves out further states, from +265 up.", "Calculated moments can open a gap as narrow as this crystal's in one that is really a metal, as r²SCAN's do in TaSe₂, though a real gap may also be wider."]}}